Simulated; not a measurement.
{"formula": "Sc3ZrBi2", "space_group": "P-4m2", "property": "magnetic ground state among collinear orders", "method": {"name": "r²SCAN", "program": "dft", "known_error": "On metals with no moment on V to Ni or in an f shell in our tests, it told rightly whether a magnet has a net moment or is an antiferromagnet in 4 of 7, gave moments to 7 of 18 that have no magnetic order, and made weak magnets' moments several times too large. Its competing phases and elements may have used any of our builds. Put on one zero, their energies agreed within 0.13 meV per atom in nine of ten, but about one magnetic run in fifty ended in another state."}, "notes": ["The moments are spins alone, and a site's is that within a sphere whose radius is about 0.4 of its atom's shortest bond.", "A label such as Sc1 counts that element's sites, in the structure's order.", "The values with spin–orbit coupling rest on a further run, with no atom moved and the spins started along c. All the others leave it out.", "r²SCAN can give a metal moments that are too large, or that the real one lacks, and can choose the wrong order."], "caution": "Some of these results are doubtful; see the notes after them.", "values": {"magnetic_order": "antiferromagnetic", "kind_of_order_is_decided_in_this_method": false, "net_moment_μB_per_formula_unit": 0.0, "site_moments_μB": {"Sc1": [0.35, -0.35], "Zr": [0.5, -0.5]}, "with_spin_orbit": {"sizes_of_spin_moments_μB": {"Sc": {"from": 0.01, "to": 0.36}, "Zr": 0.51}}, "without_it_on_the_same_k_points": {"sizes_of_spin_moments_μB": {"Sc": {"from": 0.01, "to": 0.36}, "Zr": 0.51}}, "list_of_orders": [{"order": "the ground state's order (spins opposed in none of the Sc1–Zr pairs at 3.03 Å and all of the Sc1–Sc1 pairs at 7.98 Å)", "energy_meV_per_magnetic_atom": -0.9}, {"order": "parallel spins", "energy_meV_per_magnetic_atom": 0}, {"order": "parallel spins (0.2 μB on Sc and 0.6 μB on only half of the Zr)", "energy_meV_per_magnetic_atom": 1.5}]}, "structure": {"cell": {"a": 4.291, "c": 7.983}, "sites": [["Sc", "1a", 0, 0, 0], ["Sc", "2g", 0, 0.5, 0.3402], ["Zr", "1b", 0.5, 0.5, 0], ["Bi", "2g", 0, 0.5, 0.7159]], "relaxed_in": "r²SCAN", "starting_structure": "a calculated one from the Alexandria database"}, "ground_state": {"method": "r²SCAN", "program": "dft", "energy_above_hull_meV_per_atom": 20}, "notes_on_the_results": {"notes": ["By their coarse meshes of k-points, the list's energies can be several meV off.", "The magnetic order is undecided, since the lowest states are too close to rank with confidence. One of them has a net moment of 1.2 μB per formula unit, and the values are for another. Spins are parallel out to 6.78 Å, and opposed in all of the Sc1–Sc1 pairs at 7.98 Å and in all of the Zr–Zr pairs at 7.98 Å. The spins form alternating (001) layers, 8.0 Å apart.", "This is the lowest state found from 11 collinear starts. The list's distances and energies, per magnetic atom, are from rougher runs with fewer k-points, on the structure relaxed from parallel spins. With the full k-points, and relaxed only where that promised a gain, this state lies 0.4 meV per magnetic atom below parallel spins. Relaxing this order promised next to no gain, so its structure is the one to which the parallel start relaxed. The list leaves out further states, from +1.6 up. The atoms that count as magnetic here are 1/3 of the Sc and all of the Zr."]}}